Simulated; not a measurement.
{"formula": "MnS6F2", "space_group": "C2/m", "property": "magnetic ground state among collinear orders", "method": {"name": "r²SCAN+rVV10", "program": "dft", "known_error": "On insulators without a U in our tests, it told rightly whether a magnet has a net moment or is an antiferromagnet in 124 of 135, missed measured ordered moments by 0.4 μB on average, and gave an order to 9 of 22 that really have none. Its competing phases and elements may have used one too. Put on one zero, their energies agreed within 0.13 meV per atom in nine of ten, but about one magnetic run in fifty ended in another state."}, "notes": ["The moments are spins alone, and a site's is that within a sphere whose radius is about 0.4 of its atom's shortest bond.", "Without a U, the gap in r²SCAN+rVV10 of a compound with moments on an open d shell can be several times too narrow."], "caution": "Some of these results are doubtful; see the notes after them.", "structure": {"cell": {"a": 8.962, "b": 10.478, "c": 3.545, "beta": 89.74}, "sites": [["Mn", "2a", 0, 0, 0], ["S", "4i", 0.2938, 0, 0.8662], ["S", "8j", 0.1039, 0.3435, 0.8789], ["F", "4h", 0, 0.1163, 0.5]], "relaxed_in": "r²SCAN+rVV10", "starting_structure": "a calculated one from the Alexandria database"}, "values": {"magnetic_order": "antiferromagnetic", "kind_of_order_is_decided_in_this_method": true, "net_moment_μB_per_formula_unit": 0.0, "site_moments_μB": {"Mn": [4.2, -4.2]}, "list_of_orders": [{"order": "the ground state's order (spins opposed in all of the Mn–Mn pairs at 3.54 Å and none at 6.90 Å)", "energy_meV_per_magnetic_atom": -9.1}, {"order": "spins opposed in all of the Mn–Mn pairs at 3.54 Å and half at 6.90 Å", "energy_meV_per_magnetic_atom": -9.1}, {"order": "spins opposed in all of the Mn–Mn pairs at 3.54 Å and all at 6.90 Å", "energy_meV_per_magnetic_atom": -9.1}, {"order": "spins opposed in half of the Mn–Mn pairs at 3.54 Å and all at 6.90 Å", "energy_meV_per_magnetic_atom": -4.9}, {"order": "parallel spins", "energy_meV_per_magnetic_atom": 0}]}, "ground_state": {"method": "r²SCAN+rVV10", "program": "dft", "energy_above_hull_meV_per_atom": 194}, "notes_on_the_results": {"notes": ["By their coarse meshes of k-points, the list's energies can be several meV off.", "Spins are opposed in all of the Mn–Mn pairs at 3.54 Å. The spins form alternating (001) layers, 3.5 Å apart.", "This is the lowest state found from 12 collinear starts. The list's distances and energies, per Mn, are from rougher runs with fewer k-points, on the structure relaxed from parallel spins. With the two compared states relaxed and with the full k-points, this state lies 9.5 meV per Mn below parallel spins. The list leaves out further states, from −4.8 up."]}}